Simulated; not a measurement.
{"formula": "YNiRu2Ga4", "space_group": "R-3m", "property": "electric field gradients and quadrupole couplings", "method": {"name": "r²SCAN", "program": "our DFT code", "known_error": "In our tests on 74 crystals, 83 quadrupole couplings of various elements lay typically 10% from the measured ones, and within 25% four times in five, though small ones can be far off."}, "notes": ["The gradients are for atoms at rest. Vzz is the tensor's principal value of largest size. A coupling is the size of eQVzz/h, for the isotope's tabulated quadrupole moment Q (Stone, IAEA, INDC(NDS)-0833, 2021). A site's number counts its element's sites in the structure's order.", "The gradient at Ni is less sure than the known error says. In our repeats of gradients over 0.3 × 10²¹ V/m² that passed our other checks, our DFT code's and VASP's sizes differed by over a quarter at 17 of 48 sites of Ni and 12 of 44 of Ir, against 4% of all others."], "caution": "Some of these results are doubtful; see the notes after them.", "structure": {"cell": {"a": 4.174, "c": 25.211}, "sites": [["Y", "3a", 0, 0, 0], ["Ni", "3b", 0, 0, 0.5], ["Ru", "6c", 0, 0, 0.2328], ["Ga", "6c", 0, 0, 0.1318], ["Ga", "6c", 0, 0, 0.402]], "relaxed_in": "r²SCAN", "starting_structure": "a calculated one from the Alexandria database"}, "values": {"sites": {"Y": {"Vzz_1e21_V_per_m2": 0.4, "asymmetry": 0.0}, "Ni": {"Vzz_1e21_V_per_m2": -0.31, "asymmetry": 0.0, "isotope": "61Ni", "quadrupole_coupling_size_MHz": 1.2, "highest_NQR_line_MHz": 0.6}, "Ru": {"Vzz_1e21_V_per_m2": 0.37, "asymmetry": 0.0, "isotope": "101Ru", "quadrupole_coupling_size_MHz": 4.1, "highest_NQR_line_MHz": 1.23}, "Ga1": {"Vzz_1e21_V_per_m2": 1.73, "asymmetry": 0.0, "Vzz_axis": "along c (towards a neighbouring Ru)", "isotope": "69Ga", "quadrupole_coupling_size_MHz": 7.14, "highest_NQR_line_MHz": 3.57}, "Ga2": {"Vzz_1e21_V_per_m2": 2.75, "asymmetry": 0.0, "Vzz_axis": "along c (towards a neighbouring Ni)", "isotope": "69Ga", "quadrupole_coupling_size_MHz": 11.4, "highest_NQR_line_MHz": 5.69}}}, "ground_state": {"method": "r²SCAN", "program": "our DFT code", "energy_above_hull_meV_per_atom": 92, "magnetic_order": "none"}, "notes_on_the_results": {"notes": ["By Löwdin's projections, Ga1's p orbital along the axis of Vzz holds 0.71 electrons, and the two across it 0.76 each on average; Ga2's p orbital along the axis of Vzz holds 0.77 electrons, and the two across it 0.75 each on average. These counts move charge from anions to cations, so they compare only between sites with like neighbours, and to about 0.03 electron. In our tests an imbalance of under 0.2 electron followed the gradient poorly.", "At Y, Ni and Ru, a coarser mesh of k-points may change the gradient by up to a quarter, or by 0.04 × 10²¹ V/m² where it is small."]}, "run_times": {"this_property": ["Our DFT code, r²SCAN single point with electric field gradients (8 atoms, 3,200 k-points): 17 s on 16 vCPUs (AMD EPYC).", "Our DFT code, r²SCAN single point with electric field gradients (8 atoms, 1,350 k-points): 33 s on 4 vCPUs (AMD EPYC).", "Our DFT code, r²SCAN single point (8 atoms, 722 k-points): 29 s on 4 vCPUs (AMD EPYC).", "Together these used 8.7 vCPU-minutes."]}}